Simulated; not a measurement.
{"formula": "Sc5VRu6", "space_group": "Cmmm", "property": "optical response and colour of a metal", "method": {"name": "r²SCAN", "program": "dft", "known_error": "In our tests on 21 metals, its reflectance near 633 nm missed the measured one by 4 percentage points in the median, but by 19 to 28 in copper, TiN and AuAl₂, and in an earlier test by 38 in VN."}, "notes": ["The spectrum is that of independent particles, without local fields or spin–orbit coupling. The free electrons' damping isn't calculated, but taken as 0.1 eV. The transitions between bands are smeared by 0.1 eV, and their lifetimes, which would smooth peaks and dips, are left out.", "A reflectance is a flat surface's at normal incidence, and the colour is that of its mirror reflection in daylight. They and ε are means over polarisations. The film is free-standing and has that mean ε, and the sunlight is AM1.5G. The sphere is far smaller than the wavelength, and a value for a range is a mean over photon energy.", "The lowest plasmon is taken as the first energy at which ε₁ rises through zero with an ε₂ under 2, or under 5 if that zero is sharp. The strongest peak of energy loss can lie far higher. Over 8 eV ε₁ often grazes zero, so the plasmon can be many eV wide, and another zero could have counted. Its energy hasn't been tested against measurement."], "structure": {"cell": {"a": 4.462, "b": 13.374, "c": 6.323}, "sites": [["Sc", "2a", 0, 0, 0], ["Sc", "4i", 0, 0.3336, 0], ["Sc", "4j", 0, 0.3336, 0.5], ["V", "2d", 0, 0, 0.5], ["Ru", "4l", 0, 0.5, 0.2652], ["Ru", "8n", 0, 0.1597, 0.2579]], "relaxed_in": "r²SCAN", "starting_structure": "a calculated one from the Alexandria database"}, "values": {"unscreened_plasma_energy_of_free_electrons_eV": 5.72, "least_unscreened_plasma_energy_over_polarisations_eV": 5.6, "polarisation_of_plasmon_and_onset": "none, as they are those of the mean ε", "lowest_plasmon_eV": 11.17, "interband_onset_eV": null, "reflectance_percent": {"450 nm": 51, "550 nm": 54, "633 nm": 54, "650 nm": 54}, "permittivity_at_633_nm": {"ε1": 4.8, "ε2": 23}, "interband_ε2": {"0.5 eV": 42, "0.75 eV": 20, "1 eV": 8.9, "1.25 eV": 7.2, "1.5 eV": 18, "2 eV": 23, "3 eV": 17, "5 eV": 16}, "colour_CIELAB": {"L*": 78, "a*": -2, "b*": 2, "C*": 3}, "sunlight_absorbed_by_an_opaque_piece_percent": 41, "daylight_through_a_10_nm_film_percent": 19, "width_of_hyperbolic_range_eV": 0.0, "absorption_of_a_small_sphere_in_water_um2_per_um3": {"400 to 700 nm": 12, "700 to 1350 nm": 6.6}, "mean_interband_ε2_from_800_to_2500_nm": 16}, "ground_state": {"method": "r²SCAN", "program": "dft", "energy_above_hull_meV_per_atom": 2, "magnetic_order": "none"}, "notes_on_the_results": {"notes": ["The free electrons' plasma energy is 5.72 eV (5.7 along a, 5.6 along b and 5.9 along c). The mean ε₁ first rises through zero at 1.27 eV, but with an ε₂ of 9.2 that is too damped to count as a plasmon. The lowest zero that is sharp, or has little loss, is the plasmon at 11.17 eV.", "Up to 8 eV, the mean ε₂ of the transitions between bands has a local peak of 24 at 1.8 eV. It is already over 1 at 0.3 eV, the lowest energy that is looked at, so no onset is given. A clear window, in which it stays under 1 just above the plasmon, is looked for only where the plasmon lies under 5 eV.", "At 633 nm, depending on the polarisation, it reflects 52% along a, 54% along b and 55% along c, a contrast of 3 points.", "Between 0.5 and 5 eV, a small sphere of it in water absorbs with its most prominent peak at 1.23 eV, where its cross-section for each volume is 15 μm² per μm³ and ε is −3.4 + 8.1i for the polarisation that absorbs most. By 5 eV that cross-section has risen further, to 34. The sphere's plasmon needs ε₁ near −3.5 and a small ε₂.", "From 3.25 eV to 4.46 eV, ε₁ is negative for one polarisation and positive for another, and that is the widest of several such stretches. But to count as hyperbolic it has to be larger in size than ε₂ in both, and no such range is 0.05 eV wide. Within that stretch it comes nearest at 4.32 eV, where ε is −1.9 + 15i along a, 1.7 + 16i along b and −1.9 + 15i along c."]}, "run_times": {"this_property": ["r²SCAN single point with independent-particle optics (12 atoms, 320 k-points, 80-point k-mesh for the optics, 202 bands, k·p interpolation between the k-points): 2.7 min on 4 vCPUs (AMD EPYC)."]}}